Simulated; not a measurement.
{"formula": "SrZrV2O8", "space_group": "C2/m", "property": "Seebeck coefficient against doping and temperature", "of": {"carriers": "electrons"}, "method": {"name": "Boltzmann equation at a constant relaxation time, on r²SCAN's bands with spin–orbit coupling", "program": "The DFT code and BoltzTraP2 26.3.1", "known_error": "In our only tests with gaps over 1 eV in r²SCAN, on three oxides and TiCoSb, whose gaps reach 2.2 eV, it fell short of all 14 measured coefficients, typically by a third."}, "notes": ["BoltzTraP2 interpolated the bands from 149 k-points that symmetry leaves distinct, and misses further points near the edges by about 1 meV.", "Each mass is that of one parabolic band with as many electrons and the same conductivity or Seebeck coefficient.", "While one sign of carrier conducts, the coefficient depends on how the relaxation time changes with energy, and not on its length. The second set of values has scattering in proportion to the density of states, which in doped crystals missed measurements by more, nearly always falling short, and sometimes had the wrong sign.", "The highest power factor is sought among the dopings of 10¹⁷ to 10²¹ per cm³ that give the coefficient the carriers' own sign, and leave the Fermi level within 0.5 eV of the gap.", "Doping only moves the Fermi level in the static crystal's bands, which is crude at 10²¹ per cm³. Phonon drag and polarons are left out, and whether the crystal can be so doped or so heated isn't calculated.", "The remaining notes are on the crystal's structure and ground state.", "In our tests on thirteen oxides of pentavalent V, the gap in r²SCAN was from 13% narrower than the measured one to 30% wider, and more often wider."], "caution": "Some of these results are doubtful; see the notes after them.", "structure": {"cell": {"a": 8.75, "b": 5.747, "c": 7.368, "beta": 91.09}, "sites": [["Sr", "2a", 0, 0, 0], ["Zr", "2c", 0, 0, 0.5], ["V", "4i", 0.3661, 0, 0.7278], ["O", "4i", 0.2318, 0, 0.5587], ["O", "4i", 0.2865, 0, 0.9282], ["O", "8j", 0.025, 0.2457, 0.2911]], "relaxed_in": "r²SCAN", "starting_structure": "a calculated one, made by putting other elements into a structure from the Materials Project or the Crystallography Open Database and relaxing it with the learned potential PET-OMat"}, "values": {"net_doping_per_cm3": [1e+18, 1e+19, 1e+20, 1e+21], "seebeck_coefficient_microvolt_per_K": {"300 K": [-545, -349, -167, -36], "600 K": [-633, -436, -242, -72], "900 K": [-681, -483, -286, -106]}, "seebeck_coefficient_with_scattering_by_density_of_states_microvolt_per_K": {"300 K": [-484, -289, -118, -24], "600 K": [-583, -386, -198, -38], "900 K": [-635, -437, -242, -60]}, "seebeck_coefficient_by_axis_microvolt_per_K": {"best conducting": {"300 K": [-548, -352, -170, -36], "600 K": [-636, -438, -243, -67], "900 K": [-679, -480, -284, -97]}, "second": {"300 K": [-550, -353, -171, -39], "600 K": [-640, -442, -248, -83], "900 K": [-691, -492, -296, -120]}, "third": {"300 K": [-508, -311, -121, 3], "600 K": [-574, -376, -180, -33], "900 K": [-626, -428, -233, -84]}}, "conductivity_over_relaxation_time_1e18_per_ohm_m_s": {"300 K": [0.022, 0.22, 2.1, 17], "600 K": [0.02, 0.2, 1.9, 15], "900 K": [0.016, 0.16, 1.6, 12]}, "conductivity_over_relaxation_time_by_axis_1e18_per_ohm_m_s": {"best conducting": {"300 K": [0.037, 0.37, 3.6, 29], "600 K": [0.033, 0.33, 3.2, 26], "900 K": [0.028, 0.28, 2.7, 20]}, "second": {"300 K": [0.024, 0.24, 2.4, 20], "600 K": [0.022, 0.22, 2.2, 18], "900 K": [0.019, 0.19, 1.9, 15]}, "third": {"300 K": [0.0059, 0.058, 0.47, 1.0], "600 K": [0.0035, 0.034, 0.3, 1.0], "900 K": [0.0022, 0.022, 0.2, 0.98]}}, "fermi_level_above_the_conduction_band_bottom_eV": {"300 K": [-0.1, -0.04, 0.04, 0.22], "600 K": [-0.26, -0.14, -0.01, 0.2], "900 K": [-0.44, -0.26, -0.08, 0.16]}, "conductivity_mass_in_electron_masses": {"300 K": [1.3, 1.3, 1.3, 1.7], "600 K": [1.4, 1.4, 1.5, 1.9], "900 K": [1.7, 1.7, 1.8, 2.3]}, "seebeck_mass_in_electron_masses": {"300 K": [1.5, 1.5, 1.5, 1.2], "600 K": [1.5, 1.5, 1.5, 1.2], "900 K": [1.4, 1.4, 1.4, 1.3]}, "highest_power_factor_over_relaxation_time_1e10_W_per_m_K2_s": {"300 K": 6.1, "600 K": 13, "900 K": 18}, "doping_at_that_power_factor_per_cm3": {"300 K": 2e+20, "600 K": 3e+20, "900 K": 4e+20}, "seebeck_coefficient_at_that_power_factor_microvolt_per_K": {"300 K": -138, "600 K": -163, "900 K": -177}, "gap_of_these_bands_eV": 3.37}, "ground_state": {"method": "r²SCAN", "program": "dft", "energy_above_hull_meV_per_atom": 4, "magnetic_order": "none"}, "notes_on_the_results": {"notes": ["The bands have a gap of 3.37 eV, against a gap of 3.37 eV without spin–orbit coupling.", "Within 0.3 eV of their bottom, the conduction bands have minima at Γ (one valley).", "The values without an axis are for grains of all orientations side by side. In so low a symmetry the axes are the conductivity's principal ones, which are found anew at each doping and temperature. It can conduct under 5% as well along the third as it does at best, so the coefficient there is of little use."]}, "run_times": {"this_property": ["r²SCAN+SOC single point with band energies, 2 runs (12 atoms, 48 k-points): 12 s (bands at 60 k-points) and 15 s (bands at 121 k-points) on 16 vCPUs (AMD EPYC).", "BoltzTraP2, band interpolation and Boltzmann transport (12 atoms, 13 bands, 149 irreducible k-points): 9 s on 4 vCPUs (AMD EPYC).", "BoltzTraP2, band interpolation and search for valleys (12 atoms, 13 bands, 149 irreducible k-points): 4 s on 4 vCPUs (AMD EPYC).", "Together these used 8.1 vCPU-minutes."]}}